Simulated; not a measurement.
{"formula": "Y5Sn3", "space_group": "P6_3/mcm", "property": "relaxed structure and ground state", "method": {"name": "PBE0", "program": "dft", "in_general": "The crystal is relaxed with density functional theory in a plane-wave PAW code, using PBE0, a hybrid functional with a quarter of exact exchange, with spin. DFT starts from a learned potential's guess (PET-MAD or PET-OMat) where that lies near the starting structure, and from the starting structure too where the guess goes far. A few collinear magnetic orders are tried wherever a moment survives, and the relaxation keeps the starting symmetry unless such an order lowers it. All this is at 0 K, for perfectly ordered crystals, without zero-point energy, spin–orbit coupling, a Hubbard U or long-range dispersion forces. Here r²SCAN relaxes each crystal first and searches its magnetic orders. PBE0 then relaxes it again on a coarser k-mesh, and its energy is corrected to the usual mesh by the change that r²SCAN shows between the two. In HSE06, where we tested it, that leaves an error of about 2 meV per atom in an insulator, and up to 20 in a metal. Where both functionals give a crystal no moments and a gap of over 0.15 eV, and r²SCAN shows that the coarser mesh displaces its structure, that is corrected in the same way."}, "notes": ["PBE0 began from r²SCAN's result, and ran on a coarser k-mesh. Its energy is corrected to the usual mesh by the change that r²SCAN shows between the two, which in a metal leaves it uncertain by 5 to 20 meV per atom."], "structure": {"cell": {"a": 8.935, "c": 6.577}, "sites": [["Y", "4d", "1/3", "2/3", 0], ["Y", "6g", 0.2393, 0, 0.25], ["Sn", "6g", 0.6052, 0, 0.25]], "relaxed_in": "PBE0", "starting_structure": "a measured one from the Crystallography Open Database", "before_relaxation": {"space_group": "P6_3/mcm", "cell": {"a": 8.902, "c": 6.536}, "sites": [["Y", "4d", "1/3", "2/3", 0], ["Y", "6g", 0.25, 0, 0.25], ["Sn", "6g", 0.61, 0, 0.25]]}}, "values": {"volume_Å3_per_atom": 28.42, "density_g_per_cm3": 5.85, "formation_energy_eV_per_atom": -0.883, "band_gap_eV": 0.0, "magnetic_order": "none"}, "measured": ["Measured at an unlisted temperature: a = 8.902 Å and c = 6.536 Å (Acta Chemica Scandinavica 18, 2394, 1964; COD 1527516). The relaxed volume is 1.4% larger. In the measured cell, the relaxed fractional coordinates put every atom within 0.10 Å of its measured place."], "notes_on_the_results": {"notes": ["Relaxed Y₅Sn₃: space group P6_3/mcm, 16 atoms in the primitive cell, 28.42 Å³ per atom, 5.85 g/cm³", "Neighbours: Y1 has 6 Sn at 3.20 Å and 8 Y (2 at 3.29 and 6 at 3.84 Å). Y2 has 5 Sn (2 at 3.08, 1 at 3.27 and 2 at 3.57 Å) and 10 Y (2 at 3.70, 4 at 3.84 and 4 at 3.92 Å). Sn has 9 Y at 3.08 to 3.57 Å. The shortest Sn–Sn distance is 3.79 Å.", "Formation energy: −0.883 eV per atom, from hcp Y (space group P6_3/mmc, ferromagnetic in the lowest state that our search found in PBE0, unlike the real metal) and grey Sn (space group Fd-3m).", "Magnetism: no moments. r²SCAN gives moments, which didn't survive in PBE0. Weak ones can be lost as a run starts, so that isn't certain.", "r²SCAN had relaxed the crystal to 28.64 Å³ per atom.", "Band gap (PBE0): none, so it is a metal."]}, "run_times": {"this_calculation": ["r²SCAN single point, 8 runs (16 atoms): from 7 s (36 k-points) to 2.2 min (96 k-points, spin-polarised, light settings) on 4 vCPUs (AMD EPYC), summing to 4.8 min.", "r²SCAN single point, 6 runs: from 7 s (16 atoms, 288 k-points) to 73 s (32 atoms, 48 k-points, spin-polarised, light settings) on 16 vCPUs (AMD EPYC), summing to 3.0 min.", "r²SCAN relaxation (16 atoms, 150 k-points, 4 steps): 10 s on 16 vCPUs (AMD EPYC).", "PBE0 single point, 3 runs (16 atoms, 36 k-points): from 3.2 min to 16 min (spin-polarised) on 16 vCPUs (Intel Xeon), summing to 26 min.", "PBE0 relaxation (16 atoms, 36 k-points, 4 steps): 4.9 min on 16 vCPUs (AMD EPYC).", "Together these used 9.4 vCPU-hours."]}}